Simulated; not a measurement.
{"formula": "Sr6RhPt2", "space_group": "P-31m", "property": "relaxed structure and formation energy", "method": {"name": "r²SCAN", "program": "our DFT code", "known_error": "On alloys and other crystals with few anions or none in our tests, it missed measured formation enthalpies by 0.05 eV per atom and volumes by 1.5% on average. Its competing phases and elements may have used any of our builds. Put on one zero, their energies agreed within 0.13 meV per atom in nine of ten, but about one magnetic run in fifty ended in another state."}, "notes": ["A learned potential took the relaxation's first steps, and DFT finished it. No distortion of lower symmetry was looked for, except any that an order of spins or orbitals brings, so the crystal may be unstable against one.", "The values with spin–orbit coupling rest on a further run, with no atom moved. All the others leave it out. In our tests on six compounds, our DFT code and VASP differed by 0.01 eV per atom on average in the coupling's effect on the formation energy.", "The hull is built from a list of measured and predicted phases of these elements, in the same method. Most of those were relaxed by a learned potential and then loosely by DFT, which in a few left the potential's cell as it was.", "In our tests the cohesive energies of 22 transition metals missed by 0.4 eV per atom on average, and a compound carries its elements' errors in proportion.", "The states at the Fermi level are averaged over about 0.1 eV.", "The formation energy is relative to fcc Sr (ferromagnetic in r²SCAN, unlike the real metal; the moments lower that metal by about 8 meV per Sr atom), fcc Rh and fcc Pt.", "Our list of phases has no other structure of this formula, so none was compared."], "values": {"formation_energy_eV_per_atom": -0.504, "energy_above_hull_meV_per_atom": 47, "cohesive_energy_eV_per_atom": 3.57, "band_gap_eV": 0.0, "states_at_fermi_level_per_eV_per_atom": 0.45, "unenhanced_sommerfeld_coefficient_mJ_per_K2_per_mol_of_atoms": 1.07, "density_g_per_cm3": 5.13, "volume_Å3_per_atom": 36.62, "magnetic_order": "none", "formation_energy_with_spin_orbit_eV_per_atom": -0.466, "band_gap_with_spin_orbit_eV": 0.0, "states_at_fermi_level_with_spin_orbit_per_eV_per_atom": 0.47, "dimensions_of_bonding": 3, "is_polar": false, "nearest_neighbours_Å": {"Sr–Rh": 3.01, "Sr–Pt": 3.02}, "neighbours": {"Sr": "1 Rh at 3.01 Å and 2 Pt at 3.02 Å", "Rh": "6 Sr at 3.01 Å [octahedron]", "Pt": "6 Sr at 3.02 Å [octahedron]"}, "lowest_mixture_of_other_formulas": [{"formula": "Sr7Pt3", "space_group": "Pnma", "share_of_atoms": 0.741, "formation_energy_eV_per_atom": -0.664, "structure_is_from": "the Materials Project"}, {"formula": "Sr5Rh2", "space_group": "C2/c", "share_of_atoms": 0.162, "formation_energy_eV_per_atom": -0.195, "structure_is_from": "Alexandria"}, {"formula": "SrRh2", "space_group": "Fd-3m", "share_of_atoms": 0.097, "formation_energy_eV_per_atom": -0.278, "structure_is_from": "the Materials Project"}], "energy_above_that_mixture_meV_per_atom": 47}, "structure": {"cell": {"a": 7.371, "c": 7.004}, "sites": [["Sr", "6k", 0.33, 0, 0.2529], ["Rh", "1a", 0, 0, 0], ["Pt", "2d", "1/3", "2/3", 0.5]], "relaxed_in": "r²SCAN", "before_relaxation": {"source": "a calculated one from the Alexandria database", "space_group": "P-31m", "cell": {"a": 7.406, "c": 7.025}, "sites": [["Sr", "6k", 0.3302, 0, 0.2526], ["Rh", "1a", 0, 0, 0], ["Pt", "2d", "1/3", "2/3", 0.5]]}}, "notes_on_the_results": {"notes": ["No lower state came from starting with parallel spins. The first, coarse run had moments, which died in the relaxation."]}, "run_times": {"relaxation_and_ground_state": ["The learned potential PET-MAD, first guess at the structure, which DFT may not use (9 atoms): 12 s on 4 vCPUs (AMD EPYC).", "Our DFT code, r²SCAN single point, 4 runs (9 atoms): from 9 s (5×5×5 k-mesh, light settings) to 22 s (5×5×5 k-mesh, spin-polarised, light settings) on 4 vCPUs (AMD EPYC), summing to 62 s.", "Our DFT code, r²SCAN relaxation, 2 runs (9 atoms): 8 s (7×7×7 k-mesh, 2 steps) and 20 s (150 k-points, spin-polarised, 5 steps) on 16 vCPUs (AMD EPYC).", "Our DFT code, r²SCAN single point with band energies (9 atoms, 150 k-points, bands at 95 k-points): 12 s on 16 vCPUs (AMD EPYC).", "Our DFT code, r²SCAN single point with density of states (9 atoms, 4×4×4 k-mesh, 8×8×8 k-mesh for the density of states): 21 s on 4 vCPUs (AMD EPYC).", "Our DFT code, r²SCAN+SOC single point with density of states (9 atoms, 4×4×4 k-mesh, 8×8×8 k-mesh for the density of states): 22 s on 16 vCPUs (AMD EPYC).", "Together these used 23 vCPU-minutes."]}}